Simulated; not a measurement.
{"series": "Guests put into the same voids of amorphous Ru₅₀Ta₅₀, in which only the guest changes", "guest": "La", "host": "amorphous Ru₅₀Ta₅₀", "what": "One extra La atom, put in turn into each cell's roomiest void and the roomiest that lies 4.5 Å or more from that, and the lowest way that was found out of the place in which it comes to rest. That can be the site of a host atom, which it has pushed away. These are single hops, often uphill or with neighbours moving too, and not a path across the film.", "method": "Plane-wave PAW DFT in our DFT code, in neutral cells at the host's own lattice, with a Gaussian smearing of 0.1 eV and no vibrational terms. r²SCAN relaxed the atoms to about 0.025 eV/Å, and ran climbing-image elastic bands to 0.06, at the one k-point (¼, ¼, ¼) and without the program's default test that a top has only one unstable direction. Its energies are single points with a search for lower electronic states, on a shifted 2×2×2 mesh, with a smooth cutoff centred on 510 eV, and are extrapolated to no smearing. PBEsol and RPBE have the same structures, scaled to the host's volume in that functional, with no relaxation or search of their own, so a very low barrier can come out negative. They start from r²SCAN's state, or for a foreign guest from V to Ni afresh, with a moment on it.", "search": "The learned potential PET-MAD-S 1.6 let the guest fall, up to six times, to any lower state that it found within 2 Å or behind a barrier under 0.3 eV. It then pulled it in up to 16 directions until it rested in a well 2 Å or more away, and relaxed up to six of those paths. r²SCAN ran up to four of the lowest. From r²SCAN's start, another learned potential then made bands to up to 32 points around the guest, and r²SCAN ran up to three of the lowest. Where r²SCAN met a lower start, both searches proposed again from there, for up to six rounds in all. r²SCAN's lowest band from the last start that moves the guest 1.8 Å or more is given, with any that ends in a well preferred.", "definitions": "The solution energy is the cell's with the guest, less the host's and that of an atom of the guest's element. Where the host relaxed to a lower state once the guest was taken out, that state is the reference (host_settled_by_eV). The barrier is the path's top over its start, and the top over the element is the sum of those two. Any settling of the glass along the path counts in its top and end. An element's reference is its crystal, relaxed in each functional: double hexagonal close-packed La. A rate is (kT/h) exp(−barrier/kT), with that prefactor assumed, for a guest that is already at the start. It ignores the hop back, and so is no rate of diffusion. Neighbours lie within 0.45 Å of the sum of the two covalent radii. Charges and volumes are Bader's, and are null where the program warned of unstable basins at or beside the guest, and for Be, whose charges proved erratic. Moments are Hirshfeld's, and in a host that is otherwise no magnet a small one on the cell alone may be an artefact. atoms_near lists those within 3.6 Å of the guest, by their x, y and z from it in Å. band is at the one k-point, and gives each image's distance of the guest from its start in Å, and its energy in eV. Of the other bands, an unfinished one was usually stopped as too high, so its top is no saddle, and one to no well ends under 0.05 eV below its top. band's_warnings are the program's own codes. estimated_change_at_a_relaxed_volume_eV comes from the pressures and the bulk modulus, and isn't included in any value.", "lab_check": "This missed its check. In 16 scored cases in glasses of metals alone, the main method's mean barrier was on average 48% from the measured activation energy of diffusion (Hahn et al., 1987; Dörner and Mehrer, 1991; Sharma et al., 1994; Faupel et al., 2003; Rigoni et al., 2024), and too low in all, where our mark was 20%. So these single hops' barriers and rates shouldn't be taken for those of long-range diffusion. Changes between guests in one glass were off by a mean of 0.18 eV, or 65% of their measured size, and 8 of the 8 over 0.3 eV had the right sign. Ag's mean barrier in CuZr was 32% over a doubtful measurement that we had set aside beforehand. No solution energy was checked.", "known_errors": "Sites differ, so in nitrides and carbides a case's mean solution energy has a standard error of about 0.24 eV (34% of its typical size), and its mean barrier one of 0.23 eV (18%). In other hosts those are 0.16 eV (26%) and 0.18 eV (16%). A missed path leaves a barrier too high, and a missed site leaves a solution energy too high and usually its barrier too low. A settling of the glass that no run exposed counts as binding, and leaves a solution energy too low. The later rounds of the search lowered the first round's top by over 0.1 eV in 161 of 791 voids. In 5% of hops the motion across the top is chiefly the host's, so the barrier of the guest's own step may differ. In 15 cases, a search twice as hard from another seed moved 90 solution energies by a mean of 0.24 eV (31% of their mean size): 22 down and 14 up by over 0.1 eV, and at worst by 2.0. It moved 88 barriers by a mean of 0.29 eV (22% of their mean size): 22 down and 24 up by over 0.1 eV, and at worst by 2.5. It moved those 15 cases' mean barriers by a mean of 0.16 eV (12% of their mean size). Going from the one k-point to the mesh moved 1309 barriers of voids and vacancies by a mean of 0.05 eV (5% of their mean size), and a 3×3×3 mesh then moved 16 voids' barriers by a mean of 0.02 eV (1% of their mean size). VASP's r²SCAN, on the same structures, differed from 23 barriers by a mean of 0.005 eV (0.5% of their mean size). The test of a top's order left 13 voids' barriers unchanged, 12 of them in metallic glasses. Three more, in trial cells of nitrides, gave no comparison, as the repeat found a lower start. No larger cell was tried.", "the_host": {"cells": "3 periodic cells with no surface, chosen from four or five for a low energy and no strong Bragg peak, though so small a cell can be partly ordered or demixed. Learned potentials quenched them from the melt (NEP89, under 1 GPa, at about 9 K/ps; PET-MAD-S 1.6 at about 60 and 70 K/ps). The learned PET-MAD-S 1.6 annealed each briefly and kept whichever of 550 or more local disturbances, swaps of unlike atoms among them, lowered it, and r²SCAN relaxed it to about zero stress. Such a glass can still settle further, and a deposited film can be more porous, less pure or crystalline.", "atoms_in_a_cell": {"Ru": 50, "Ta": 50}, "in_r²SCAN_without_spin": {"density_g_cm3": 14.5, "one_cell's_rough_bulk_modulus_GPa": 250, "states_at_the_Fermi_level_per_eV_and_atom": 0.72, "mean_Bader_charges_e": {"Ru": -1.0, "Ta": 1.0}}}, "over_the_voids": {"solution_energy_eV": {"count": 6, "mean": {"r²SCAN": 1.83, "PBEsol": 1.62, "RPBE": 1.68}, "r²SCAN's_range": [0.59, 2.93], "r²SCAN's_standard_error": 0.36, "methods'_agreement_beyond_0.05_eV": {"on_each_member's_sign": {"agree": 6, "disagree": 0}, "on_each_pair's_order": {"agree": 15, "disagree": 0}}}, "barrier_eV": {"count": 6, "mean": {"r²SCAN": 1.87, "PBEsol": 1.87, "RPBE": 1.77}, "r²SCAN's_range": [1.11, 2.52], "r²SCAN's_standard_error": 0.21, "methods'_agreement_beyond_0.05_eV": {"on_each_member's_sign": {"agree": 6, "disagree": 0}, "on_each_pair's_order": {"agree": 14, "disagree": 1}}}, "top_over_the_element_eV": {"count": 6, "mean": {"r²SCAN": 3.7, "PBEsol": 3.48, "RPBE": 3.45}, "r²SCAN's_range": [2.95, 4.36], "r²SCAN's_standard_error": 0.2, "methods'_agreement_beyond_0.05_eV": {"on_each_member's_sign": {"agree": 6, "disagree": 0}, "on_each_pair's_order": {"agree": 14, "disagree": 0, "too_close_to_tell": 1}}}}, "voids": [{"cell": 1, "took_the_site_of_a_host_atom": "Ta", "doubts": ["Some of these results are doubtful; see the notes after them."], "solution_energy_eV": {"r²SCAN": 1.97, "PBEsol": 1.75, "RPBE": 1.77}, "end_over_start_eV": {"PBEsol": 1.32, "RPBE": 1.29}, "log10_of_the_hop's_rate_per_s": {"100 °C": {"r²SCAN": -8.2, "PBEsol": -8.7, "RPBE": -7.0, "spread": 1.7}, "400 °C": {"r²SCAN": 1.5, "PBEsol": 1.2, "RPBE": 2.1, "spread": 0.9}}, "in_r²SCAN": {"start's_distance_from_the_void_Å": 1.8, "at_the_start": {"neighbours": {"Ru": {"count": 9, "shortest_Å": 2.78, "mean_Å": 3.17}, "Ta": {"count": 7, "shortest_Å": 3.07, "mean_Å": 3.4}}, "charge_e": 1.16, "volume_Å³": 19.5, "moment_μB": 0.0, "atoms_near": "Ru -1.78 -2.07 0.50; Ru -0.50 0.36 2.91; Ru -2.38 -0.56 -1.76; Ru -0.10 -2.33 -1.98; Ta 1.14 1.63 -2.34; Ta 2.31 1.98 0.68; Ru -1.62 2.38 -1.21; Ru 2.28 -0.26 2.30; Ta -3.15 0.72 0.50; Ta 0.25 -2.06 2.56; Ta 2.23 -1.34 -2.16; Ru 3.39 -0.06 -0.38; Ru 2.22 -2.50 0.72; Ru 0.44 3.44 -0.27"}, "host_atoms_displaced_over_1_Å_at_the_start": {"Ru": 2, "Ta": 2}, "rise_in_the_cell's_pressure_on_insertion_GPa": 5.02, "estimated_change_at_a_relaxed_volume_eV": {"solution_energy": -0.5, "barrier": 0.02}, "at_the_top": {"neighbours": {"Ru": {"count": 7, "shortest_Å": 2.58, "mean_Å": 3.01}, "Ta": {"count": 9, "shortest_Å": 2.88, "mean_Å": 3.27}}, "charge_e": 0.93, "volume_Å³": 18.0, "moment_μB": 0.0, "atoms_near": "Ru 0.30 1.61 1.99; Ta -1.65 -0.19 2.36; Ru 0.51 -2.02 -2.00; Ru 1.42 2.33 -1.03; Ru -2.89 0.67 -0.04; Ta -2.35 -1.87 -0.08; Ta 2.70 -0.46 -1.29; Ta 0.50 0.51 -3.02; Ru -1.88 -0.36 -2.49; Ru 2.11 -2.29 0.48; Ta 2.72 1.15 1.10; Ta 1.20 -0.73 3.05; Ru -0.48 -2.58 2.16; Ta -1.68 2.25 -1.94"}, "moving_most_across_the_top": "Ta, 5.4 Å from the guest", "at_the_end": {"neighbours": {"Ru": {"count": 7, "shortest_Å": 2.59, "mean_Å": 2.97}, "Ta": {"count": 9, "shortest_Å": 2.91, "mean_Å": 3.27}}, "charge_e": 0.9, "volume_Å³": 17.7, "moment_μB": 0.0}, "jump_Å": 2.74, "neighbours_left_behind": 6, "other_atoms_that_moved_over_1_Å": ["Ru 2.4", "Ru 2.2", "Ru 1.8", "Ta 1.7", "Ru 1.7", "Ta 1.6", "Ru 1.5", "Ta 1.4", "Ru 1.2", "Ta 1.1"], "band": [[0.0, 0.0], [0.2, 0.18], [0.4, -0.02], [0.6, 0.92], [1.4, 1.16], [2.1, 0.95], [2.4, 1.15], [2.6, 1.32], [2.7, 1.55], [2.7, 1.61], [2.7, 1.42]], "band's_warnings": ["neb_end_point"], "moved_with_spin": false, "rise_in_the_cell's_pressure_from_start_to_top_GPa": -0.12}, "notes_on_the_results": {"doubts": ["The motion across the top is chiefly that of other atoms, so the barrier of the hopping atom's own step may differ."]}}, {"cell": 1, "took_the_site_of_a_host_atom": "Ta", "doubts": ["Some of these results are doubtful; see the notes after them."], "solution_energy_eV": {"r²SCAN": 2.93, "PBEsol": 2.73, "RPBE": 2.73}, "barrier_eV": {"r²SCAN": 1.11, "PBEsol": 1.12, "RPBE": 1.06}, "top_over_the_element_eV": {"r²SCAN": 4.04, "PBEsol": 3.85, "RPBE": 3.79}, "end_over_start_eV": {"r²SCAN": -0.81, "PBEsol": -0.95, "RPBE": -0.72}, "log10_of_the_hop's_rate_per_s": {"100 °C": {"r²SCAN": -2.2, "PBEsol": -2.3, "RPBE": -1.4, "spread": 0.9}, "400 °C": {"r²SCAN": 4.8, "PBEsol": 4.7, "RPBE": 5.2, "spread": 0.5}}, "in_r²SCAN": {"start's_distance_from_the_void_Å": 2.2, "at_the_start": {"neighbours": {"Ru": {"count": 8, "shortest_Å": 2.6, "mean_Å": 3.04}, "Ta": {"count": 11, "shortest_Å": 2.98, "mean_Å": 3.69}}, "charge_e": 1.13, "volume_Å³": 18.9, "moment_μB": 0.0, "atoms_near": "Ru -0.74 -2.06 1.40; Ru 0.63 -0.56 -2.66; Ru 1.44 -2.39 -0.50; Ru -1.58 2.18 -0.89; Ta -0.73 2.49 1.48; Ru 3.10 -0.18 0.55; Ru 1.27 1.25 2.64; Ta 2.03 1.58 -1.99; Ru -2.12 -0.21 -2.49; Ta -1.02 -2.97 -1.34; Ta 1.73 -1.74 2.51"}, "host_atoms_displaced_over_1_Å_at_the_start": {"Ru": 1, "Ta": 2}, "rise_in_the_cell's_pressure_on_insertion_GPa": 5.4, "estimated_change_at_a_relaxed_volume_eV": {"solution_energy": -0.58, "barrier": 0.03}, "at_the_top": {"neighbours": {"Ru": {"count": 7, "shortest_Å": 2.57, "mean_Å": 2.96}, "Ta": {"count": 9, "shortest_Å": 2.65, "mean_Å": 3.43}}, "charge_e": 0.86, "volume_Å³": 18.3, "moment_μB": 0.0, "atoms_near": "Ru 0.23 -0.69 -2.47; Ta -1.44 1.03 1.97; Ru -1.16 -1.85 1.60; Ta 1.81 1.45 -1.67; Ru 1.05 -2.63 -0.40; Ru 2.74 -0.44 0.91; Ru 0.91 0.95 2.85; Ru -2.19 2.29 -0.24; Ta -1.51 -2.80 -1.09; Ru -2.62 -0.17 -2.14; Ta -1.05 1.95 -2.56; Ta 2.54 2.20 1.08; Ta 0.08 3.58 0.00"}, "moving_most_across_the_top": "Ta, 2.6 Å from the guest", "at_the_end": {"neighbours": {"Ru": {"count": 7, "shortest_Å": 2.76, "mean_Å": 3.15}, "Ta": {"count": 9, "shortest_Å": 2.81, "mean_Å": 3.18}}, "charge_e": 0.77, "volume_Å³": 18.8, "moment_μB": 0.0}, "jump_Å": 3.01, "neighbours_left_behind": 10, "other_atoms_that_moved_over_1_Å": ["Ta 2.6", "Ta 2.1", "Ru 1.5", "Ta 1.5", "Ru 1.1", "Ta 1.1", "Ta 1.0", "Ta 1.0"], "band": [[0.0, 0.0], [0.1, 0.36], [0.4, 0.72], [0.5, 1.12], [0.6, 0.77], [0.7, 0.84], [0.9, 0.98], [1.2, 0.38], [1.7, 0.36], [2.6, -0.53], [3.0, -0.83]], "other_bands'_tops_eV": ["1.34 (unfinished)", "1.59 (unfinished)"], "moved_with_spin": false, "rise_in_the_cell's_pressure_from_start_to_top_GPa": -0.15}, "notes_on_the_results": {"doubts": ["The motion across the top is chiefly that of other atoms, so the barrier of the hopping atom's own step may differ."]}}, {"cell": 2, "took_the_site_of_a_host_atom": "Ta", "solution_energy_eV": {"r²SCAN": 0.59, "PBEsol": 0.56, "RPBE": 0.61}, "barrier_eV": {"r²SCAN": 2.36, "PBEsol": 2.16, "RPBE": 2.22}, "top_over_the_element_eV": {"r²SCAN": 2.95, "PBEsol": 2.72, "RPBE": 2.83}, "end_over_start_eV": {"r²SCAN": 1.37, "PBEsol": 1.19, "RPBE": 1.35}, "log10_of_the_hop's_rate_per_s": {"100 °C": {"r²SCAN": -18.9, "PBEsol": -16.3, "RPBE": -17.1, "spread": 2.6}, "400 °C": {"r²SCAN": -4.5, "PBEsol": -3.0, "RPBE": -3.5, "spread": 1.5}}, "in_r²SCAN": {"start's_distance_from_the_void_Å": 1.9, "at_the_start": {"neighbours": {"Ru": {"count": 9, "shortest_Å": 2.71, "mean_Å": 3.24}, "Ta": {"count": 8, "shortest_Å": 3.01, "mean_Å": 3.29}}, "charge_e": 1.02, "volume_Å³": 18.9, "moment_μB": 0.0}, "host_atoms_displaced_over_1_Å_at_the_start": {"Ru": 1, "Ta": 2}, "rise_in_the_cell's_pressure_on_insertion_GPa": 4.41, "estimated_change_at_a_relaxed_volume_eV": {"solution_energy": -0.41, "barrier": -0.09}, "at_the_top": {"neighbours": {"Ru": {"count": 7, "shortest_Å": 2.41, "mean_Å": 3.14}, "Ta": {"count": 8, "shortest_Å": 2.79, "mean_Å": 3.3}}, "charge_e": 0.8, "volume_Å³": 19.2, "moment_μB": 0.0, "atoms_near": "Ru 1.66 1.74 -0.13; Ru -2.53 -0.89 -0.51; Ta -0.84 -1.33 -2.30; Ta -0.34 -2.76 0.94; Ru -0.88 2.75 -0.51; Ru 0.44 1.39 2.57; Ta 2.44 -0.56 1.61; Ta -1.82 2.07 1.74; Ru -1.83 1.27 -2.51; Ta -2.67 -1.05 1.98; Ta 0.75 1.99 -2.78"}, "moving_most_across_the_top": "Ta, 2.8 Å from the guest", "at_the_end": {"neighbours": {"Ru": {"count": 7, "shortest_Å": 2.66, "mean_Å": 3.04}, "Ta": {"count": 10, "shortest_Å": 2.72, "mean_Å": 3.42}}, "charge_e": 0.68, "volume_Å³": 18.2, "moment_μB": 0.0}, "jump_Å": 2.78, "neighbours_left_behind": 10, "other_atoms_that_moved_over_1_Å": ["Ru 2.6", "Ta 2.6", "Ta 1.1", "Ru 1.1", "Ta 1.1"], "band": [[0.0, 0.0], [0.2, 0.45], [0.4, 2.09], [0.7, 2.06], [0.9, 2.05], [1.0, 1.67], [1.2, 2.06], [1.4, 2.24], [1.8, 2.39], [2.4, 1.7], [2.8, 1.42]], "moved_with_spin": false, "rise_in_the_cell's_pressure_from_start_to_top_GPa": 0.49}}, {"cell": 2, "took_the_site_of_a_host_atom": "Ta", "solution_energy_eV": {"r²SCAN": 0.94, "PBEsol": 0.81, "RPBE": 0.9}, "barrier_eV": {"r²SCAN": 2.52, "PBEsol": 2.47, "RPBE": 2.36}, "top_over_the_element_eV": {"r²SCAN": 3.46, "PBEsol": 3.28, "RPBE": 3.26}, "end_over_start_eV": {"r²SCAN": 1.1, "PBEsol": 1.11, "RPBE": 1.07}, "log10_of_the_hop's_rate_per_s": {"100 °C": {"r²SCAN": -21.1, "PBEsol": -20.5, "RPBE": -19.0, "spread": 2.1}, "400 °C": {"r²SCAN": -5.7, "PBEsol": -5.4, "RPBE": -4.5, "spread": 1.2}}, "in_r²SCAN": {"start's_distance_from_the_void_Å": 1.9, "at_the_start": {"neighbours": {"Ru": {"count": 7, "shortest_Å": 2.69, "mean_Å": 3.05}, "Ta": {"count": 9, "shortest_Å": 3.1, "mean_Å": 3.33}}, "charge_e": 1.08, "volume_Å³": 18.7, "moment_μB": 0.0, "atoms_near": "Ru 2.56 0.53 -0.60; Ru -2.42 0.41 -1.23; Ru 0.09 -1.90 2.18; Ru -0.40 -1.64 -2.54; Ta 2.00 -2.36 0.23; Ta -1.38 2.67 -1.02; Ta -2.69 -1.65 0.51; Ta 1.97 1.85 1.71; Ru -0.37 2.95 1.36; Ta -2.59 1.34 1.60; Ru -0.74 -3.24 -0.16; Ta 0.07 1.13 -3.13; Ru 2.55 -0.58 2.13; Ta 2.06 -1.07 -2.62; Ta -0.59 0.44 3.45; Ta 1.59 3.05 -1.03"}, "host_atoms_displaced_over_1_Å_at_the_start": {"Ru": 2, "Ta": 2}, "rise_in_the_cell's_pressure_on_insertion_GPa": 4.38, "estimated_change_at_a_relaxed_volume_eV": {"solution_energy": -0.41, "barrier": -0.11}, "at_the_top": {"neighbours": {"Ru": {"count": 9, "shortest_Å": 2.63, "mean_Å": 3.22}, "Ta": {"count": 8, "shortest_Å": 2.99, "mean_Å": 3.35}}, "charge_e": 0.94, "volume_Å³": 18.8, "moment_μB": 0.0, "atoms_near": "Ru -1.97 1.44 0.98; Ru 0.77 2.24 -1.28; Ru 0.69 0.69 2.61; Ru -2.18 -0.10 -2.02; Ta 2.09 -2.10 0.34; Ta -1.36 -0.75 2.59; Ta 2.83 0.24 -1.19; Ru -2.36 -2.10 -0.10; Ta 0.12 0.00 -3.19; Ta 0.33 3.03 1.44; Ta -0.65 -2.61 -2.08; Ru 3.01 -0.32 1.83; Ru 1.93 -1.99 -2.29; Ta -0.42 -3.31 1.36"}, "moving_most_across_the_top": "Ru, 2.7 Å from the guest", "at_the_end": {"neighbours": {"Ru": {"count": 9, "shortest_Å": 2.66, "mean_Å": 3.21}, "Ta": {"count": 8, "shortest_Å": 2.89, "mean_Å": 3.26}}, "charge_e": 0.97, "volume_Å³": 18.8, "moment_μB": 0.0}, "jump_Å": 2.35, "neighbours_left_behind": 8, "other_atoms_that_moved_over_1_Å": ["Ta 2.3", "Ta 2.2", "Ru 2.0", "Ru 2.0", "Ru 1.8", "Ta 1.7", "Ta 1.5", "Ru 1.5", "Ta 1.4", "Ta 1.1", "Ru 1.1", "Ru 1.1"], "band": [[0.0, 0.0], [0.3, 0.17], [1.1, 2.09], [0.5, 1.87], [0.6, 1.53], [1.2, 1.17], [1.5, 1.03], [1.6, 1.37], [2.1, 2.38], [2.4, 1.92], [2.4, 0.87]], "other_bands'_tops_eV": ["2.44"], "moved_with_spin": false, "rise_in_the_cell's_pressure_from_start_to_top_GPa": 0.58}}, {"cell": 3, "solution_energy_eV": {"r²SCAN": 2.44, "PBEsol": 2.04, "RPBE": 2.22}, "barrier_eV": {"r²SCAN": 1.92, "PBEsol": 1.95, "RPBE": 1.69}, "top_over_the_element_eV": {"r²SCAN": 4.36, "PBEsol": 3.98, "RPBE": 3.91}, "end_over_start_eV": {"r²SCAN": -0.83, "PBEsol": -0.49, "RPBE": -0.79}, "log10_of_the_hop's_rate_per_s": {"100 °C": {"r²SCAN": -13.0, "PBEsol": -13.4, "RPBE": -10.0, "spread": 3.4}, "400 °C": {"r²SCAN": -1.2, "PBEsol": -1.4, "RPBE": 0.5, "spread": 1.9}}, "in_r²SCAN": {"start's_distance_from_the_void_Å": 3.1, "at_the_start": {"neighbours": {"Ru": {"count": 7, "shortest_Å": 2.55, "mean_Å": 3.22}, "Ta": {"count": 9, "shortest_Å": 2.82, "mean_Å": 3.23}}, "charge_e": 0.64, "volume_Å³": 19.2, "moment_μB": 0.0, "atoms_near": "Ru 0.05 0.85 -2.41; Ru -1.29 1.93 1.45; Ta 0.57 -0.43 2.73; Ta -1.51 -2.29 1.15; Ta 2.09 -1.12 -1.81; Ta -2.67 0.86 -1.08; Ta 1.16 2.78 -0.26; Ta 2.96 0.39 1.00; Ta -1.83 -1.99 -1.77; Ru 0.67 -3.04 -1.06; Ru 2.03 -2.43 1.04; Ru 1.49 2.10 2.31; Ru -1.23 3.07 -1.29; Ru 2.92 1.37 -1.55"}, "host_atoms_displaced_over_1_Å_at_the_start": {"Ru": 2, "Ta": 2}, "rise_in_the_cell's_pressure_on_insertion_GPa": 3.95, "estimated_change_at_a_relaxed_volume_eV": {"solution_energy": -0.31, "barrier": -0.17}, "at_the_top": {"neighbours": {"Ru": {"count": 9, "shortest_Å": 2.47, "mean_Å": 3.27}, "Ta": {"count": 7, "shortest_Å": 2.92, "mean_Å": 3.31}}, "charge_e": 0.8, "volume_Å³": 19.1, "moment_μB": 0.0, "atoms_near": "Ru -1.88 0.41 1.54; Ru -0.33 -0.16 -2.47; Ta 2.68 -0.60 0.98; Ta 0.10 -1.68 2.45; Ru 1.26 1.25 2.45; Ru -1.69 2.26 -1.32; Ru 2.60 0.52 -1.69; Ta 0.94 2.87 -0.87; Ta -3.01 -0.04 -1.02; Ta 1.73 -1.98 -1.81"}, "moving_most_across_the_top": "the guest", "at_the_end": {"neighbours": {"Ru": {"count": 8, "shortest_Å": 2.56, "mean_Å": 2.94}, "Ta": {"count": 9, "shortest_Å": 3.04, "mean_Å": 3.53}}, "charge_e": 1.07, "volume_Å³": 18.3, "moment_μB": 0.0}, "jump_Å": 2.34, "neighbours_left_behind": 5, "other_atoms_that_moved_over_1_Å": ["Ta 2.8", "Ta 2.8", "Ru 2.5"], "band": [[0.0, 0.0], [0.1, 0.19], [0.2, 1.03], [0.4, 1.6], [1.1, 1.74], [1.5, 1.64], [1.8, 1.41], [1.8, 0.94], [2.0, 0.0], [2.2, -0.57], [2.3, -0.87]], "other_bands'_tops_eV": ["1.75", "2.47 (unfinished)"], "proposed_paths_that_gave_no_band": 1, "moved_with_spin": false, "rise_in_the_cell's_pressure_from_start_to_top_GPa": 0.93}}, {"cell": 3, "solution_energy_eV": {"r²SCAN": 2.11, "PBEsol": 1.82, "RPBE": 1.87}, "barrier_eV": {"r²SCAN": 1.75, "PBEsol": 1.9, "RPBE": 1.8}, "top_over_the_element_eV": {"r²SCAN": 3.86, "PBEsol": 3.72, "RPBE": 3.67}, "end_over_start_eV": {"r²SCAN": 1.42, "PBEsol": 1.45, "RPBE": 1.45}, "log10_of_the_hop's_rate_per_s": {"100 °C": {"r²SCAN": -10.7, "PBEsol": -12.7, "RPBE": -11.4, "spread": 2.0}, "400 °C": {"r²SCAN": 0.1, "PBEsol": -1.0, "RPBE": -0.3, "spread": 1.1}}, "in_r²SCAN": {"start's_distance_from_the_void_Å": 1.0, "at_the_start": {"neighbours": {"Ru": {"count": 9, "shortest_Å": 2.63, "mean_Å": 3.12}, "Ta": {"count": 9, "shortest_Å": 2.91, "mean_Å": 3.51}}, "charge_e": 1.02, "volume_Å³": 18.4, "moment_μB": 0.0, "atoms_near": "Ru -2.55 0.26 -0.60; Ru 2.33 1.10 -0.64; Ru 2.00 -0.81 1.67; Ta -0.81 -2.79 0.18; Ta -0.09 2.90 0.81; Ru -1.19 1.07 2.64; Ta 1.50 -0.18 -2.83; Ru -1.08 -1.49 -2.64; Ru 1.14 -2.65 -1.54; Ru 0.58 2.47 -2.10; Ru -0.49 -2.04 2.55; Ta -2.96 -0.77 1.55"}, "host_atoms_displaced_over_1_Å_at_the_start": {"Ru": 2, "Ta": 1}, "rise_in_the_cell's_pressure_on_insertion_GPa": 4.55, "estimated_change_at_a_relaxed_volume_eV": {"solution_energy": -0.42, "barrier": -0.05}, "at_the_top": {"neighbours": {"Ru": {"count": 9, "shortest_Å": 2.41, "mean_Å": 3.32}, "Ta": {"count": 8, "shortest_Å": 2.81, "mean_Å": 3.22}}, "charge_e": 0.74, "volume_Å³": 18.4, "moment_μB": 0.0, "atoms_near": "Ru 1.54 -1.72 -0.70; Ru -1.93 1.10 1.10; Ta -0.42 2.39 -1.42; Ta 0.17 0.36 2.82; Ru -0.80 -2.78 0.54; Ta -0.83 -2.17 -2.05; Ru 1.69 0.45 -2.57; Ta 2.50 1.97 -0.24; Ru -1.67 0.12 -2.79; Ta 2.99 -0.61 1.41; Ta -2.27 -1.32 2.18; Ta -3.26 -0.65 -0.86"}, "moving_most_across_the_top": "Ru, 5.0 Å from the guest", "at_the_end": {"neighbours": {"Ru": {"count": 7, "shortest_Å": 2.42, "mean_Å": 3.11}, "Ta": {"count": 9, "shortest_Å": 2.9, "mean_Å": 3.3}}, "charge_e": 0.85, "volume_Å³": 18.3, "moment_μB": 0.0}, "jump_Å": 2.46, "neighbours_left_behind": 8, "other_atoms_that_moved_over_1_Å": ["Ta 1.9", "Ru 1.7", "Ta 1.3", "Ru 1.2", "Ta 1.2", "Ta 1.2"], "band": [[0.0, 0.0], [0.3, 0.14], [0.5, 0.42], [1.2, 0.99], [1.7, 1.29], [1.9, 1.5], [2.0, 1.82], [2.1, 1.84], [2.2, 1.79], [2.4, 1.57], [2.5, 1.28]], "other_bands'_tops_eV": ["1.88"], "moved_with_spin": false, "rise_in_the_cell's_pressure_from_start_to_top_GPa": 0.25}}], "run_times": ["a search for paths on the learned potential PET-MAD-S 1.6 (101 atoms): 4,050 s on 16 vCPUs (AMD EPYC).", "r²SCAN relaxations and elastic bands in our DFT code, for a guest in a void, 6 runs (101 atoms): 82 to 167 s each on one H100.", "searches for saddles and their ends with a learned potential, and not DFT, 6 runs (101 atoms): 3 to 7 s each on one shared H100.", "searches for lower electronic states, and single points in r²SCAN, PBEsol and RPBE, in our DFT code, 6 runs (101 atoms): 159 to 190 s each on one H100.", "r²SCAN relaxation of an element's crystal in our DFT code (4 atoms): 338 s on 8 vCPUs (AMD EPYC).", "PBEsol relaxation of an element's crystal in our DFT code (4 atoms): 19 s on 8 vCPUs (AMD EPYC).", "RPBE relaxation of an element's crystal in our DFT code (4 atoms): 20 s on 8 vCPUs (AMD EPYC).", "searches for lower electronic states, and single points in r²SCAN, PBEsol and RPBE, in our DFT code, 3 runs (100 atoms): 46 to 56 s each on one H200."]}